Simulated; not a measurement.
{"formula": "CeAuSb", "space_group": "P6_3/mmc", "property": "plasma frequency and Fermi velocity", "method": {"name": "r²SCAN+rVV10", "program": "The DFT code and BoltzTraP2 26.3.1", "known_error": "In our tests on 28 metals, its plasma frequencies missed the measured ones by 13% in the median and were mostly too high, most of all in the magnets Fe and FeSn, at 1.7 and 2.6 times the measured."}, "notes": ["BoltzTraP2 interpolated the bands from 2832 irreducible k-points. The sums over the Fermi surface are at 300 K, without spin–orbit coupling. The plasma frequency is Drude's, unscreened. All electrons are taken to have one mean free path λ, which isn't calculated. Correlations that make electrons heavier are left out.", "These are the figures of the magnetic order that is given, and can change much with that order.", "Where Ce's 4f states lie at the Fermi level, their correlation can make the real velocity and plasma frequency far lower.", "The remaining notes are on the crystal's structure and ground state.", "r²SCAN leaves the 4f electron of trivalent Ce at the Fermi level, which can make an insulator a metal. A partly filled 4f shell has several states in r²SCAN, and a calculation can end in one that is up to 0.1 eV per atom above the lowest.", "r²SCAN+rVV10 can give a metal moments that are too large, or that the real one lacks, and can choose the wrong order."], "caution": "Some of these results are doubtful; see the notes after them.", "values": {"plasma_frequency_eV": 0.42, "rms_fermi_velocity_1e5_m_per_s": 2.11, "resistivity_times_mean_free_path_1e-16_ohm_m2": 613, "lowest_plasma_frequency_eV": 0.29, "highest_plasma_frequency_eV": 0.48, "resistivity_times_mean_free_path_along_best_axis_1e-16_ohm_m2": 510, "resistivity_times_mean_free_path_along_worst_axis_1e-16_ohm_m2": null}, "structure": {"cell": {"a": 4.631, "c": 16.825}, "sites": [["Ce", "2a", 0, 0, 0], ["Ce", "2b", 0, 0, 0.25], ["Au", "4f", "1/3", "2/3", 0.1621], ["Sb", "4f", "1/3", "2/3", 0.6109]], "relaxed_in": "r²SCAN+rVV10", "starting_structure": "a measured one from the Crystallography Open Database"}, "ground_state": {"method": "r²SCAN+rVV10", "program": "dft", "energy_above_hull_meV_per_atom": 0, "magnetic_order": "antiferromagnetic", "kind_of_order_is_decided_in_this_method": false}, "notes_on_the_results": {"notes": ["The plasma frequency is 0.48 eV in the ab plane and 0.29 along c, with a root mean square of 0.42. On their own k-mesh, these sums have 0.040 states per eV and atom at the Fermi level.", "The resistivity times λ is 510 × 10⁻¹⁶ Ω m² in the ab plane and 1000 along c, with a harmonic mean of 613. A product of over 999 isn't given as a value, since it is only rough, and the k-mesh's noise can make it far too low.", "In this method it has few carriers, whose number rests on a slight overlap of the bands, so these figures are only rough.", "The remaining notes are on the crystal's structure and ground state.", "Learned potentials relaxed some other structures of this formula and put them higher, and DFT didn't calculate them, so one may still be lower.", "The magnetic order is undecided, since the lowest states are too close to rank with confidence.", "The ground state's bands, in r²SCAN+rVV10, touch or overlap only slightly, and that functional can close a real gap."]}, "run_times": {"this_property": ["r²SCAN+rVV10 single point with band energies, 52 runs (24 atoms, 162 k-points, spin-polarised): from 13 min (bands at 32 k-points) to 64 min (bands at 360 k-points) on 32 vCPUs (AMD EPYC), summing to 25 h.", "r²SCAN+rVV10 single point with band energies, 18 runs (24 atoms, 162 k-points, spin-polarised): from 9.9 min (bands at 32 k-points) to 29 min (bands at 472 k-points) on 16 vCPUs (AMD EPYC), summing to 7.1 h.", "r²SCAN+rVV10 single point with band energies, with its SCF unconverged, 26 runs (24 atoms, 162 k-points, spin-polarised): from 12 min (bands at 360 k-points) to 32 min (bands at 72 k-points) on 16 vCPUs (AMD EPYC), summing to 9.2 h.", "BoltzTraP2, band interpolation and Boltzmann transport, 6 runs (24 atoms): from 3 s (24 bands, 32 irreducible k-points) to 60 s (28 bands, 2,832 irreducible k-points) on 4 vCPUs, summing to 93 s.", "Together these used 1077 vCPU-hours."]}}